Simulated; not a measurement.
{"pair": "Cl–Xe", "atomic_numbers": [17, 54], "series": ["Short-range repulsion between Cl and another atom", "Short-range repulsion between Xe and another atom"], "about": "The energy of two neutral atoms as they're pushed together, over that of the separate atoms in the same method. It sets how an ion scatters and slows in plasma etching, sputtering and implantation. Each value is that of the lowest electronic state found with the nuclei at rest. A real collision can be too fast to stay in that state, and can eject electrons, and in a solid the neighbours change the last few eV.", "method": "All-electron calculations in PySCF, spin-unrestricted, with scalar relativity (spin-free X2C), Gaussian nuclei, density fitting and no spin–orbit coupling. The basis is Dyall's uncontracted all-electron triple-zeta one, to which we added even-tempered diffuse functions, and d and f functions in its gaps. It has no counterpoise correction. Of the functionals, r²SCAN is the main one, and only ωB97M-V has a term for dispersion.", "search": "At each distance r²SCAN searched the spins and the numbers of filled σ, π, δ and φ orbitals, in the like double-zeta basis, with real orbitals and the symmetry C2v. It moved one electron at a time, tried the neighbouring distances' configurations and orbitals, and tried opposite spins on the two atoms. The other methods ranked up to twelve of its configurations within 2 eV of its lowest, in that basis. Its own lowest few and each of theirs were then run in the triple-zeta basis, where each method gives its lowest. They all start from r²SCAN's orbitals, so they can miss a state that it puts higher or lacks, as where Hartree–Fock would part the two spins further, or slide into another of the same symmetry. No solution's stability was tested, so one may be a saddle point, and too high. For each free atom, up to eight within 2 eV were run in every method. A d-block atom was also run from every high-spin filling of its s and d orbitals, and of their hybrids. Under about 100 eV, Hartree–Fock then made a like search of its own for the pair, and gives the lower of its two results. MP2 and CCSD(T) weren't run on that search's states.", "correlated_methods": "CCSD(T) is unrestricted MP2 in the triple-zeta basis, plus the difference between CCSD(T) and MP2 in the double-zeta one, without its highest empty orbitals. For the pair it's the lowest over the configurations that are lowest in r²SCAN, ωB97M-V or MP2. A run with an amplitude over 0.6 has broken down, and isn't counted, for the pair or for an atom. CCSD(T) also needs the same Hartree–Fock determinant in both bases. So under 100 eV it isn't given where a jump in the difference between their MP2 correlation energies suggests otherwise, as at about 0.2% of points. MP2 and CCSD(T) correlate the outer 25 of the 71 electrons, and are given only at distances where a gap still lies between those and the rest. In MP2 tests of four heavy pairs that freeze shallow shells, that raised the repulsion by up to 4% at 20 to 110 eV, and by up to 16% at a few eV.", "formulas": "ZBL, Kr–C and Molière aren't calculations of this pair. They're the general screened Coulomb formulas that simulators of sputtering and implantation use, with the last two on Firsov's screening length, as in SDTrimSP's manual (Mutzke et al., report IPP 2019-02).", "numerical_checks": "A sample of 89 pairs was searched again, about twice as widely. Atoms with open d shells are the hardest to search, and there is one such atom in 39 of those pairs, and two in 14. Of the sample's 1845 distances, the second search was over 0.05 eV lower at 5 (at worst by 0.08 eV, for Mg–La at 2.2 Å, or 4% of its energy of 2.11 eV), and the first at 4 (at worst by 0.12 eV, for Br–Zr at 2 Å, or 7.1% of its energy of -1.67 eV). At 24 test geometries of 12 pairs, a much finer grid, exact integrals on the same density, and dropping fewer nearly dependent functions each moved r²SCAN's repulsion by at most 0.004 eV, and at most 0.7%.", "lab_check": "This sort of pair hasn't been checked against measurements, which we have only for pairs of noble gases. Pairs of noble gases missed our check against 26 curves of 14 pairs, which were fitted to the scattering of fast beams between 1954 and 1974, and mostly come from one review (Leonas, Sov. Phys. Usp. 15, 266 (1973)). At the middles of those curves, from 0.4 to 78 eV, r²SCAN's closest approach is off by a mean 5.4% (the mark was 5%, the signed mean is +3.7% and the worst 13%), CCSD(T)'s by 5.4% and the ZBL formula's by 9.7%. In its changes between pairs, of a mean 0.61 Å, r²SCAN is off by 21% (the mark was a third), with the right sign in 219 of the 222 over 0.1 Å.", "free_atoms_in_r²SCAN": {"Cl": {"spin": 1, "highest_filled_level_eV": -8.44}, "Xe": {"spin": 0, "highest_filled_level_eV": -8.59}}, "energies_eV": [{"distance_Å": 0.25, "r²SCAN": 9507.2, "LDA": 9483.5, "PBE0": 9503.4, "ωB97M-V": 9508.9, "Hartree–Fock": 9524.2, "ZBL": 9575.8, "Kr–C": 9293.7, "Molière": 9317.4}, {"distance_Å": 0.3, "r²SCAN": 6308.8, "LDA": 6289.1, "PBE0": 6305.5, "ωB97M-V": 6310.3, "Hartree–Fock": 6324.4, "ZBL": 6207.3, "Kr–C": 6054.6, "Molière": 6291.2}, {"distance_Å": 0.35, "r²SCAN": 4257.2, "LDA": 4240.9, "PBE0": 4254.7, "ωB97M-V": 4258.6, "Hartree–Fock": 4270.0, "ZBL": 4200.1, "Kr–C": 4108.0, "Molière": 4445.1}, {"distance_Å": 0.4, "r²SCAN": 2990.4, "LDA": 2976.0, "PBE0": 2988.7, "ωB97M-V": 2992.0, "Hartree–Fock": 3003.8, "MP2": 2998.6, "CCSD(T)": 2999.3, "ZBL": 2938.8, "Kr–C": 2875.2, "Molière": 3242.5}, {"distance_Å": 0.45, "r²SCAN": 2178.4, "LDA": 2165.4, "PBE0": 2177.2, "ωB97M-V": 2180.1, "Hartree–Fock": 2192.2, "MP2": 2186.7, "CCSD(T)": 2187.4, "ZBL": 2112.4, "Kr–C": 2063.2, "Molière": 2420.1}, {"distance_Å": 0.5, "r²SCAN": 1638.0, "LDA": 1626.4, "PBE0": 1637.1, "ωB97M-V": 1639.7, "Hartree–Fock": 1651.4, "MP2": 1645.9, "CCSD(T)": 1646.9, "ZBL": 1552.3, "Kr–C": 1511.5, "Molière": 1837.2}, {"distance_Å": 0.6, "r²SCAN": 968.7, "LDA": 959.3, "PBE0": 968.0, "ωB97M-V": 970.1, "Hartree–Fock": 979.8, "MP2": 975.1, "CCSD(T)": 975.7, "ZBL": 882.8, "Kr–C": 852.8, "Molière": 1097.3}, {"distance_Å": 0.7, "r²SCAN": 585.9, "LDA": 579.2, "PBE0": 585.7, "ωB97M-V": 587.3, "Hartree–Fock": 594.8, "MP2": 590.4, "CCSD(T)": 591.0, "ZBL": 529.0, "Kr–C": 506.8, "Molière": 677.2}, {"distance_Å": 0.8, "r²SCAN": 376.9, "LDA": 371.8, "PBE0": 376.9, "ωB97M-V": 378.2, "Hartree–Fock": 383.6, "MP2": 379.8, "CCSD(T)": 380.3, "ZBL": 329.5, "Kr–C": 313.1, "Molière": 427.4}, {"distance_Å": 0.9, "r²SCAN": 254.8, "LDA": 250.6, "PBE0": 254.5, "ωB97M-V": 255.6, "Hartree–Fock": 260.3, "MP2": 256.2, "CCSD(T)": 256.7, "ZBL": 211.5, "Kr–C": 199.3, "Molière": 274.2}, {"distance_Å": 1.0, "r²SCAN": 175.6, "LDA": 172.0, "PBE0": 175.3, "ωB97M-V": 176.3, "Hartree–Fock": 180.6, "MP2": 176.6, "CCSD(T)": 177.2, "ZBL": 139.1, "Kr–C": 129.7, "Molière": 178.1}, {"distance_Å": 1.1, "r²SCAN": 122.1, "LDA": 118.9, "PBE0": 121.8, "ωB97M-V": 122.7, "Hartree–Fock": 126.5, "MP2": 122.9, "CCSD(T)": 123.4, "ZBL": 93.46, "Kr–C": 85.81, "Molière": 116.9}, {"distance_Å": 1.2, "r²SCAN": 84.53, "LDA": 81.69, "PBE0": 84.22, "ωB97M-V": 85.01, "Hartree–Fock": 87.96, "MP2": 84.69, "CCSD(T)": 85.25, "ZBL": 63.96, "Kr–C": 57.55, "Molière": 77.39}, {"distance_Å": 1.3, "r²SCAN": 57.66, "LDA": 55.16, "PBE0": 57.32, "ωB97M-V": 58.0, "Hartree–Fock": 60.56, "MP2": 57.68, "CCSD(T)": 58.19, "ZBL": 44.51, "Kr–C": 38.99, "Molière": 51.58}, {"distance_Å": 1.4, "r²SCAN": 39.27, "LDA": 37.14, "PBE0": 38.98, "ωB97M-V": 39.57, "Hartree–Fock": 41.77, "MP2": 39.27, "CCSD(T)": 39.71, "ZBL": 31.45, "Kr–C": 26.64, "Molière": 34.58}, {"distance_Å": 1.5, "r²SCAN": 26.93, "LDA": 25.1, "PBE0": 26.68, "ωB97M-V": 27.17, "Hartree–Fock": 29.12, "MP2": 26.93, "CCSD(T)": 27.32, "ZBL": 22.54, "Kr–C": 18.33, "Molière": 23.3}, {"distance_Å": 1.6, "r²SCAN": 18.63, "LDA": 17.07, "PBE0": 18.43, "ωB97M-V": 18.84, "Hartree–Fock": 20.64, "MP2": 18.68, "CCSD(T)": 19.01, "ZBL": 16.36, "Kr–C": 12.68, "Molière": 15.77}, {"distance_Å": 1.8, "r²SCAN": 8.856, "LDA": 7.709, "PBE0": 8.757, "ωB97M-V": 9.069, "Hartree–Fock": 10.66, "MP2": 9.069, "CCSD(T)": 9.322, "ZBL": 8.926, "Kr–C": 6.145, "Molière": 7.309}, {"distance_Å": 2.0, "r²SCAN": 4.002, "LDA": 3.082, "PBE0": 3.958, "ωB97M-V": 4.201, "Hartree–Fock": 5.559, "MP2": 4.213, "CCSD(T)": 4.423, "ZBL": 5.064, "Kr–C": 3.02, "Molière": 3.429}, {"distance_Å": 2.2, "r²SCAN": 1.611, "LDA": 0.85, "PBE0": 1.606, "ωB97M-V": 1.784, "Hartree–Fock": 2.941, "MP2": 1.822, "CCSD(T)": 1.983, "ZBL": 2.965, "Kr–C": 1.501, "Molière": 1.625}, {"distance_Å": 2.4, "r²SCAN": 0.482, "LDA": -0.153, "PBE0": 0.51, "ωB97M-V": 0.642, "Hartree–Fock": 1.605, "MP2": 0.719, "CCSD(T)": 0.825, "ZBL": 1.78, "Kr–C": 0.752, "Molière": 0.777}, {"distance_Å": 2.6, "r²SCAN": -0.002, "LDA": -0.53, "PBE0": 0.049, "ωB97M-V": 0.149, "Hartree–Fock": 0.904, "MP2": 0.26, "CCSD(T)": 0.314, "ZBL": 1.09, "Kr–C": 0.38, "Molière": 0.374}, {"distance_Å": 2.8, "r²SCAN": -0.172, "LDA": -0.604, "PBE0": -0.108, "ωB97M-V": -0.035, "Hartree–Fock": 0.513, "MP2": 0.078, "CCSD(T)": 0.102, "ZBL": 0.677, "Kr–C": 0.193, "Molière": 0.181}], "closest_approach": {"about": "The turning point of a head-on collision with that energy in the centre-of-mass frame, by interpolating each method's energies.", "values": [{"energy_eV": 1, "distance_Å": {"r²SCAN": 2.288, "LDA": 2.18, "PBE0": 2.29, "ωB97M-V": 2.319, "Hartree–Fock": 2.564, "MP2": 2.331, "CCSD(T)": 2.358, "ZBL": 2.636, "Kr–C": 2.317, "Molière": 2.331}, "formulas'_errors_in_%_of_r²SCAN's_distance": {"ZBL": 15.2, "Kr–C": 1.3, "Molière": 1.9}, "of_the_methods_but_Hartree–Fock": {"spread_in_%_of_r²SCAN's_distance": 7.8, "against_ZBL": "all stop the atoms closer together"}}, {"energy_eV": 3, "distance_Å": {"r²SCAN": 2.067, "LDA": 2.005, "PBE0": 2.065, "ωB97M-V": 2.082, "Hartree–Fock": 2.194, "MP2": 2.083, "CCSD(T)": 2.099, "ZBL": 2.196, "Kr–C": 2.002, "Molière": 2.036}, "formulas'_errors_in_%_of_r²SCAN's_distance": {"ZBL": 6.2, "Kr–C": -3.2, "Molière": -1.5}, "of_the_methods_but_Hartree–Fock": {"spread_in_%_of_r²SCAN's_distance": 4.5, "against_ZBL": "all stop the atoms closer together"}}, {"energy_eV": 10, "distance_Å": {"r²SCAN": 1.768, "LDA": 1.736, "PBE0": 1.765, "ωB97M-V": 1.774, "Hartree–Fock": 1.819, "MP2": 1.773, "CCSD(T)": 1.781, "ZBL": 1.761, "Kr–C": 1.665, "Molière": 1.718}, "formulas'_errors_in_%_of_r²SCAN's_distance": {"ZBL": -0.4, "Kr–C": -5.8, "Molière": -2.8}, "of_the_methods_but_Hartree–Fock": {"spread_in_%_of_r²SCAN's_distance": 2.5, "against_ZBL": "they disagree on the sign"}}, {"energy_eV": 30, "distance_Å": {"r²SCAN": 1.471, "LDA": 1.454, "PBE0": 1.469, "ωB97M-V": 1.473, "Hartree–Fock": 1.492, "MP2": 1.471, "CCSD(T)": 1.475, "ZBL": 1.414, "Kr–C": 1.369, "Molière": 1.436}, "formulas'_errors_in_%_of_r²SCAN's_distance": {"ZBL": -3.9, "Kr–C": -7.0, "Molière": -2.4}, "of_the_methods_but_Hartree–Fock": {"spread_in_%_of_r²SCAN's_distance": 1.4, "against_ZBL": "all stop the atoms farther apart"}}, {"energy_eV": 100, "distance_Å": {"r²SCAN": 1.155, "LDA": 1.147, "PBE0": 1.154, "ωB97M-V": 1.156, "Hartree–Fock": 1.165, "MP2": 1.156, "CCSD(T)": 1.157, "ZBL": 1.083, "Kr–C": 1.062, "Molière": 1.138}, "formulas'_errors_in_%_of_r²SCAN's_distance": {"ZBL": -6.2, "Kr–C": -8.0, "Molière": -1.5}, "of_the_methods_but_Hartree–Fock": {"spread_in_%_of_r²SCAN's_distance": 0.9, "against_ZBL": "all stop the atoms farther apart"}}, {"energy_eV": 300, "distance_Å": {"r²SCAN": 0.857, "LDA": 0.853, "PBE0": 0.857, "ωB97M-V": 0.858, "Hartree–Fock": 0.862, "MP2": 0.859, "CCSD(T)": 0.859, "ZBL": 0.821, "Kr–C": 0.809, "Molière": 0.879}, "formulas'_errors_in_%_of_r²SCAN's_distance": {"ZBL": -4.3, "Kr–C": -5.6, "Molière": 2.6}, "of_the_methods_but_Hartree–Fock": {"spread_in_%_of_r²SCAN's_distance": 0.7, "against_ZBL": "all stop the atoms farther apart"}}, {"energy_eV": 1000, "distance_Å": {"r²SCAN": 0.594, "LDA": 0.592, "PBE0": 0.594, "ωB97M-V": 0.594, "Hartree–Fock": 0.596, "MP2": 0.595, "CCSD(T)": 0.595, "ZBL": 0.577, "Kr–C": 0.571, "Molière": 0.619}, "formulas'_errors_in_%_of_r²SCAN's_distance": {"ZBL": -2.8, "Kr–C": -3.8, "Molière": 4.2}, "of_the_methods_but_Hartree–Fock": {"spread_in_%_of_r²SCAN's_distance": 0.6, "against_ZBL": "all stop the atoms farther apart"}}, {"energy_eV": 3000, "distance_Å": {"r²SCAN": 0.3995, "LDA": 0.3988, "PBE0": 0.3994, "ωB97M-V": 0.3996, "Hartree–Fock": 0.4002, "ZBL": 0.397, "Kr–C": 0.3938, "Molière": 0.413}, "formulas'_errors_in_%_of_r²SCAN's_distance": {"ZBL": -0.6, "Kr–C": -1.4, "Molière": 3.4}, "of_the_methods_but_Hartree–Fock": {"spread_in_%_of_r²SCAN's_distance": 0.2, "against_ZBL": "all stop the atoms farther apart"}}]}, "momentum_transfer_cross_section": {"about": "The classical scattering integral of 1 − cos θ over the impact area, at that energy in the centre-of-mass frame, by our own quadrature. A calculated curve counts only where it's positive, so the pair's attraction is left out. The nuclear stopping is the energy that the moving atom loses to one at rest, integrated over the impact area, and so is that area times half its loss in a head-on collision. It's for the elements' mean masses, and leaves out electronic stopping.", "values": [{"energy_eV": 100, "area_Å²": {"r²SCAN": 4.9, "LDA": 4.83, "PBE0": 4.89, "ωB97M-V": 4.91, "MP2": 4.9, "CCSD(T)": 4.91, "ZBL": 4.33, "Kr–C": 4.16, "Molière": 4.7}, "formulas'_errors_in_%_of_r²SCAN's_area": {"ZBL": -11.6, "Kr–C": -15.3, "Molière": -4.2}, "nuclear_stopping": {"Cl on Xe": {"energy_in_the_laboratory_eV": 127, "eV_Å²": {"r²SCAN": 209.0, "ZBL": 184.0}}, "Xe on Cl": {"energy_in_the_laboratory_eV": 470, "eV_Å²": {"r²SCAN": 772.0, "ZBL": 682.0}}}}, {"energy_eV": 300, "area_Å²": {"r²SCAN": 2.88, "LDA": 2.86, "PBE0": 2.88, "ωB97M-V": 2.89, "MP2": 2.89, "CCSD(T)": 2.9, "ZBL": 2.56, "Kr–C": 2.49, "Molière": 2.91}, "formulas'_errors_in_%_of_r²SCAN's_area": {"ZBL": -11.1, "Kr–C": -13.6, "Molière": 1.0}, "nuclear_stopping": {"Cl on Xe": {"energy_in_the_laboratory_eV": 381, "eV_Å²": {"r²SCAN": 368.0, "ZBL": 327.0}}, "Xe on Cl": {"energy_in_the_laboratory_eV": 1411, "eV_Å²": {"r²SCAN": 1360.0, "ZBL": 1210.0}}}}, {"energy_eV": 1000, "area_Å²": {"r²SCAN": 1.41, "LDA": 1.4, "PBE0": 1.41, "ωB97M-V": 1.41, "MP2": 1.42, "CCSD(T)": 1.42, "ZBL": 1.32, "Kr–C": 1.29, "Molière": 1.53}, "formulas'_errors_in_%_of_r²SCAN's_area": {"ZBL": -6.5, "Kr–C": -8.5, "Molière": 8.5}, "nuclear_stopping": {"Cl on Xe": {"energy_in_the_laboratory_eV": 1270, "eV_Å²": {"r²SCAN": 601.0, "ZBL": 562.0}}, "Xe on Cl": {"energy_in_the_laboratory_eV": 4704, "eV_Å²": {"r²SCAN": 2220.0, "ZBL": 2080.0}}}}, {"energy_eV": 3000, "area_Å²": {"r²SCAN": 0.677, "LDA": 0.674, "PBE0": 0.677, "ωB97M-V": 0.677, "ZBL": 0.655, "Kr–C": 0.645, "Molière": 0.736}, "formulas'_errors_in_%_of_r²SCAN's_area": {"ZBL": -3.2, "Kr–C": -4.8, "Molière": 8.8}, "nuclear_stopping": {"Cl on Xe": {"energy_in_the_laboratory_eV": 3810, "eV_Å²": {"r²SCAN": 863.0, "ZBL": 836.0}}, "Xe on Cl": {"energy_in_the_laboratory_eV": 14111, "eV_Å²": {"r²SCAN": 3200.0, "ZBL": 3100.0}}}}]}, "electronic_states": {"about": "In r²SCAN. The screening is the energy as a share of the bare nuclei's repulsion. The spin is the excess of electrons with one spin over those with the other, or 2S. Where S² is well over S(S + 1), the determinant mixes several spin states, and its spin needn't be the true ground state's. Other methods' spins are given where their lowest configuration's differs. A dipole is positive if the second atom's end is. The next configuration's energy is over the lowest's, and is given only where one that was run lies within 1 eV. It has to differ in its numbers of σ, π, δ or φ electrons, or of doubly filled orbitals.", "values": [{"distance_Å": 0.25, "screening": 0.18, "electrons": "28 σ, 29 π, 12 δ, 2 φ", "spin": 1, "S²": 1.55, "highest_filled_level_eV": -3.21, "dipole_D": 2.83, "spin_in_other_methods": {"PBE0": 3, "ωB97M-V": 3, "Hartree–Fock": 5}, "next_configuration_eV": 0.27, "starts_tried": 24}, {"distance_Å": 0.3, "screening": 0.143, "electrons": "29 σ, 30 π, 12 δ", "spin": 3, "S²": 3.75, "highest_filled_level_eV": -3.58, "dipole_D": 1.34, "next_configuration_eV": 0.95, "starts_tried": 19}, {"distance_Å": 0.35, "screening": 0.113, "electrons": "29 σ, 30 π, 12 δ", "spin": 3, "S²": 3.75, "highest_filled_level_eV": -3.32, "dipole_D": 1.79, "spin_in_other_methods": {"LDA": 1}, "next_configuration_eV": 0.22, "starts_tried": 19}, {"distance_Å": 0.4, "screening": 0.0905, "electrons": "28 σ, 31 π, 12 δ", "spin": 1, "S²": 0.76, "highest_filled_level_eV": -2.93, "dipole_D": -4.25, "spin_in_other_methods": {"Hartree–Fock": 3}, "next_configuration_eV": 0.5, "starts_tried": 14}, {"distance_Å": 0.45, "screening": 0.0742, "electrons": "28 σ, 31 π, 12 δ", "spin": 1, "S²": 0.76, "highest_filled_level_eV": -2.91, "dipole_D": -4.31, "spin_in_other_methods": {"Hartree–Fock": 3}, "next_configuration_eV": 0.32, "starts_tried": 17}, {"distance_Å": 0.5, "screening": 0.062, "electrons": "29 σ, 30 π, 12 δ", "spin": 3, "S²": 3.76, "highest_filled_level_eV": -3.74, "dipole_D": -3.7, "starts_tried": 13}, {"distance_Å": 0.6, "screening": 0.044, "electrons": "30 σ, 30 π, 11 δ", "spin": 3, "S²": 3.76, "highest_filled_level_eV": -3.82, "dipole_D": -1.1, "spin_in_other_methods": {"LDA": 1, "ωB97M-V": 1}, "next_configuration_eV": 0.21, "starts_tried": 21}, {"distance_Å": 0.7, "screening": 0.031, "electrons": "30 σ, 30 π, 11 δ", "spin": 3, "S²": 3.76, "highest_filled_level_eV": -3.79, "dipole_D": 1.05, "starts_tried": 17}, {"distance_Å": 0.8, "screening": 0.0228, "electrons": "30 σ, 30 π, 11 δ", "spin": 3, "S²": 3.76, "highest_filled_level_eV": -2.82, "dipole_D": 2.13, "next_configuration_eV": 0.34, "starts_tried": 22}, {"distance_Å": 0.9, "screening": 0.0173, "electrons": "30 σ, 32 π, 9 δ", "spin": 1, "S²": 0.75, "highest_filled_level_eV": -4.46, "dipole_D": 0.04, "next_configuration_eV": 0.16, "starts_tried": 14}, {"distance_Å": 1.0, "screening": 0.0133, "electrons": "30 σ, 32 π, 9 δ", "spin": 1, "S²": 0.75, "highest_filled_level_eV": -3.01, "dipole_D": -0.45, "starts_tried": 14}, {"distance_Å": 1.1, "screening": 0.0102, "electrons": "30 σ, 32 π, 9 δ", "spin": 1, "S²": 0.75, "highest_filled_level_eV": -1.97, "dipole_D": -0.69, "starts_tried": 8}, {"distance_Å": 1.2, "screening": 0.00767, "electrons": "30 σ, 32 π, 9 δ", "spin": 1, "S²": 0.75, "highest_filled_level_eV": -1.33, "dipole_D": -0.67, "next_configuration_eV": 0.09, "starts_tried": 8}, {"distance_Å": 1.3, "screening": 0.00567, "electrons": "31 σ, 32 π, 8 δ", "spin": 1, "S²": 0.75, "highest_filled_level_eV": -2.27, "dipole_D": 0.27, "next_configuration_eV": 0.67, "starts_tried": 8}, {"distance_Å": 1.4, "screening": 0.00416, "electrons": "31 σ, 32 π, 8 δ", "spin": 1, "S²": 0.75, "highest_filled_level_eV": -2.24, "dipole_D": 0.45, "starts_tried": 8}, {"distance_Å": 1.5, "screening": 0.00306, "electrons": "31 σ, 32 π, 8 δ", "spin": 1, "S²": 0.75, "highest_filled_level_eV": -2.21, "dipole_D": 0.56, "starts_tried": 8}, {"distance_Å": 1.6, "screening": 0.00226, "electrons": "31 σ, 32 π, 8 δ", "spin": 1, "S²": 0.75, "highest_filled_level_eV": -2.16, "dipole_D": 0.09, "starts_tried": 8}, {"distance_Å": 1.8, "screening": 0.00121, "electrons": "31 σ, 32 π, 8 δ", "spin": 1, "S²": 0.75, "highest_filled_level_eV": -2.67, "dipole_D": -0.35, "starts_tried": 6}, {"distance_Å": 2.0, "screening": 0.000606, "electrons": "31 σ, 32 π, 8 δ", "spin": 1, "S²": 0.75, "highest_filled_level_eV": -3.88, "dipole_D": 0.92, "starts_tried": 5}, {"distance_Å": 2.2, "screening": 0.000268, "electrons": "31 σ, 32 π, 8 δ", "spin": 1, "S²": 0.75, "highest_filled_level_eV": -5.13, "dipole_D": 1.85, "starts_tried": 6}, {"distance_Å": 2.4, "screening": 8.75e-05, "electrons": "31 σ, 32 π, 8 δ", "spin": 1, "S²": 0.75, "highest_filled_level_eV": -6.2, "dipole_D": 2.32, "starts_tried": 6}, {"distance_Å": 2.6, "screening": -4.34e-07, "electrons": "31 σ, 32 π, 8 δ", "spin": 1, "S²": 0.75, "highest_filled_level_eV": -7.07, "dipole_D": 2.44, "starts_tried": 6}, {"distance_Å": 2.8, "screening": -3.65e-05, "electrons": "31 σ, 32 π, 8 δ", "spin": 1, "S²": 0.76, "highest_filled_level_eV": -7.57, "dipole_D": 2.3, "starts_tried": 6}]}, "convergence_with_the_basis": [{"distance_Å": 0.4, "r²SCAN_eV": {"double_zeta": 3025.6, "triple_zeta": 2990.4, "quadruple_zeta": 2984.0}, "triple_over_quadruple_in_%": 0.2}, {"distance_Å": 0.9, "r²SCAN_eV": {"double_zeta": 258.5, "triple_zeta": 254.8, "quadruple_zeta": 254.2}, "triple_over_quadruple_in_%": 0.2}, {"distance_Å": 1.5, "r²SCAN_eV": {"double_zeta": 27.38, "triple_zeta": 26.93, "quadruple_zeta": 26.8}, "triple_over_quadruple_in_%": 0.5}, {"distance_Å": 2.0, "r²SCAN_eV": {"double_zeta": 4.053, "triple_zeta": 4.002, "quadruple_zeta": 3.959}, "triple_over_quadruple_in_%": 1.1}], "against_VASP": {"about": "How close VASP's PAW files can come. These are other runs than those above: r²SCAN without spin and with Fermi smearing of 0.3 eV, for the pair and its atoms, so that both codes treat spin and occupations alike. The values are free energies. VASP had its PBE-made files, a cubic box of 11 Å and the stated cutoff. Its error is against PySCF with all electrons, and includes those of its frozen cores, its overlapping spheres, its cutoff and its box, and that of PySCF's basis. The box's reached 3.5% in tests with Cs, at 3 eV. VASP's error is given as a percentage only where the all-electron repulsion is over 3 eV. A null is a run that didn't converge or finish, as VASP's may not where its spheres overlap far.", "values": [{"distance_Å": 0.9, "all_electrons_eV": 254.7, "VASP_eV": {"Cl and Xe at 400 eV": 265.2, "Cl_h and Xe_sv_GW at 900 eV": 220.6}, "error_in_%": {"Cl and Xe at 400 eV": 4.1, "Cl_h and Xe_sv_GW at 900 eV": -13.4}}, {"distance_Å": 1.0, "all_electrons_eV": 175.6, "VASP_eV": {"Cl and Xe at 400 eV": 189.4, "Cl_h and Xe_sv_GW at 900 eV": 162.9}, "error_in_%": {"Cl and Xe at 400 eV": 7.8, "Cl_h and Xe_sv_GW at 900 eV": -7.2}}, {"distance_Å": 1.1, "all_electrons_eV": 122.0, "VASP_eV": {"Cl and Xe at 400 eV": 133.1, "Cl_h and Xe_sv_GW at 900 eV": 118.5}, "error_in_%": {"Cl and Xe at 400 eV": 9.1, "Cl_h and Xe_sv_GW at 900 eV": -2.9}}, {"distance_Å": 1.2, "all_electrons_eV": 84.27, "VASP_eV": {"Cl and Xe at 400 eV": 92.25, "Cl_h and Xe_sv_GW at 900 eV": 83.3}, "error_in_%": {"Cl and Xe at 400 eV": 9.5, "Cl_h and Xe_sv_GW at 900 eV": -1.1}}, {"distance_Å": 1.3, "all_electrons_eV": 57.62, "VASP_eV": {"Cl and Xe at 400 eV": 63.31, "Cl_h and Xe_sv_GW at 900 eV": 57.2}, "error_in_%": {"Cl and Xe at 400 eV": 9.9, "Cl_h and Xe_sv_GW at 900 eV": -0.7}}, {"distance_Å": 1.4, "all_electrons_eV": 39.29, "VASP_eV": {"Cl and Xe at 400 eV": 43.3, "Cl_h and Xe_sv_GW at 900 eV": 38.97}, "error_in_%": {"Cl and Xe at 400 eV": 10.2, "Cl_h and Xe_sv_GW at 900 eV": -0.8}}, {"distance_Å": 1.5, "all_electrons_eV": 26.95, "VASP_eV": {"Cl and Xe at 400 eV": 29.75, "Cl_h and Xe_sv_GW at 900 eV": 26.69}, "error_in_%": {"Cl and Xe at 400 eV": 10.4, "Cl_h and Xe_sv_GW at 900 eV": -1.0}}, {"distance_Å": 1.6, "all_electrons_eV": 18.66, "VASP_eV": {"Cl and Xe at 400 eV": 20.63, "Cl_h and Xe_sv_GW at 900 eV": 18.46}, "error_in_%": {"Cl and Xe at 400 eV": 10.6, "Cl_h and Xe_sv_GW at 900 eV": -1.0}}, {"distance_Å": 1.8, "all_electrons_eV": 8.942, "VASP_eV": {"Cl and Xe at 400 eV": 9.976, "Cl_h and Xe_sv_GW at 900 eV": 8.86}, "error_in_%": {"Cl and Xe at 400 eV": 11.6, "Cl_h and Xe_sv_GW at 900 eV": -0.9}}, {"distance_Å": 2.0, "all_electrons_eV": 4.106, "VASP_eV": {"Cl and Xe at 400 eV": 4.594, "Cl_h and Xe_sv_GW at 900 eV": 4.054}, "error_in_%": {"Cl and Xe at 400 eV": 11.9, "Cl_h and Xe_sv_GW at 900 eV": -1.2}}, {"distance_Å": 2.2, "all_electrons_eV": 1.73, "VASP_eV": {"Cl and Xe at 400 eV": 1.95, "Cl_h and Xe_sv_GW at 900 eV": 1.697}}]}, "run_times": ["a free atom's levels in PySCF, in r²SCAN and then Hartree–Fock, to choose its frozen core, 2 runs (1 atoms): 2 to 4 s each on 16 vCPUs (AMD EPYC).", "all-electron runs of a free atom in PySCF: a search of its configurations in r²SCAN, and then LDA, PBE0, ωB97M-V, Hartree–Fock, MP2 and CCSD(T), 2 runs (1 atoms): 6 to 33 s each on 16 vCPUs (AMD EPYC).", "all-electron runs of the pair at each distance in PySCF: a search of its configurations in r²SCAN, and then LDA, PBE0, ωB97M-V, Hartree–Fock, MP2 and CCSD(T) (2 atoms): 2,239 s on 32 vCPUs (AMD EPYC).", "a search of the pair's configurations, in all-electron Hartree–Fock in PySCF (2 atoms): 505 s on 16 vCPUs (AMD EPYC).", "all-electron r²SCAN single points without spin in PySCF, of the pair and its atoms (2 atoms): 85 s on 16 vCPUs (AMD EPYC)."]}